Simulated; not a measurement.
{"formula": "Li3InH6", "space_group": "P2_1/c", "property": "spin–orbit splittings at the band edges", "method": {"name": "r²SCAN with spin–orbit coupling", "program": "dft", "known_error": "In our tests on 11 semiconductors with no atom heavier than tellurium, r²SCAN's split-off energies were typically 5% under the measured ones (in Carrier and Wei, arXiv:cond-mat/0403409), while its gaps are usually too narrow, and its spin splittings have had only one test against measurement (Sakano et al., arXiv:1205.3005)."}, "notes": ["The bands, and so the gap, were made self-consistent with spin–orbit coupling, with no atom moved.", "The crystal has an inversion, which with time reversal keeps every level twofold, so no band's spins are split.", "Coordinates of k are in the reciprocal axes of the conventional cell.", "The remaining notes are on the crystal's structure and ground state.", "The gap in r²SCAN is typically 20 to 30% too narrow, by our tests."], "values": {"r²SCAN_gap_without_the_coupling_eV": 3.18, "r²SCAN_gap_with_the_coupling_eV": 3.18, "valence_top_at": "near k = (0.15, 0.08, 0.02)", "conduction_bottom_at": "zone-boundary point k = (0.5, 0, −1)", "valence_spin_splitting_meV": 0, "valence_spin_splitting_coefficient_α_eV_Å": 0, "conduction_spin_splitting_meV": 0, "conduction_spin_splitting_coefficient_α_eV_Å": 0}, "structure": {"cell": {"a": 4.973, "b": 5.133, "c": 9.063, "beta": 124.4}, "sites": [["Li", "2a", 0, 0, 0], ["Li", "4e", 0.2216, 0.0527, 0.7139], ["In", "2d", 0.5, 0, 0.5], ["H", "4e", 0.1265, 0.0934, 0.2641], ["H", "4e", 0.2053, 0.6773, 0.0384], ["H", "4e", 0.4253, 0.1932, 0.1033]], "relaxed_in": "r²SCAN", "starting_structure": "a guess, made by putting other elements into a known structure and scaling its cell"}, "ground_state": {"method": "r²SCAN", "program": "dft", "energy_above_hull_meV_per_atom": 125, "magnetic_order": "none"}, "notes_on_the_results": {"notes": ["Without the coupling, neither edge is a threefold level that lies clear of the other bands, so no split-off energy is given."]}, "run_times": {"this_property": ["r²SCAN+SOC single point with band energies (20 atoms, 60 k-points, with a search for the band edges over many further k-points): 5 s on 16 vCPUs (AMD EPYC)."]}}